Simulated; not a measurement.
{"formula": "Ba3In2P4", "space_group": "C2/c", "property": "surface energy and band edges", "of": {"face": "(1 1 0)", "termination": "InP, with Ba at 0.19 Å beneath it as cut"}, "method": {"name": "r²SCAN+rVV10 on a slab, with HSE06 for the band edges that are marked so", "program": "dft", "known_error": "In our tests on ten faces, ionisation energies were on average 0.4 eV off in HSE06 and 0.8 in r²SCAN, and up to 1.1 and 1.7 too low (MgO), and seven faces' affinities 0.3 and 0.4 eV off on average, and up to 0.9 and 1.2; the surface energy is untested."}, "notes": ["The cut breaks 9.6 Ba–P (3.14 to 3.25 Å) and 3.2 In–P (2.64 Å) bonds per nm², for the two new faces together.", "The slab is bare and stoichiometric. A learned potential (PET-OMat) chose its cut and starting positions, from which r²SCAN+rVV10 relaxed it, with its middle held. A reconstruction may have been missed.", "The remaining notes are on the crystal's structure and ground state.", "The gap in r²SCAN+rVV10 is typically 20 to 30% too narrow, by our tests."], "caution": "The crystal's structure or ground state is in some doubt; see the notes after the results.", "values": {"surface_energy_J_per_m2": 0.76, "ionisation_energy_eV": 3.74, "electron_affinity_eV": 2.26, "ionisation_energy_hse06_eV": 3.87, "electron_affinity_hse06_eV": 2.05, "gap_at_face_eV": 1.48, "tensile_surface_stress_averaged_over_directions_N_per_m": 0.8, "outer_atoms_move_out_from_slab_middle_A": {"In": -0.44, "P": 0.16}}, "structure": {"cell": {"a": 14.012, "b": 10.871, "c": 7.07, "beta": 90.14}, "sites": [["Ba", "4e", 0, 0.0989, 0.25], ["Ba", "8f", 0.1225, 0.3705, 0.5438], ["In", "8f", 0.2037, 0.1224, 0.9158], ["P", "8f", 0.1162, 0.3253, 0.027], ["P", "8f", 0.1581, 0.0854, 0.568]], "relaxed_in": "r²SCAN+rVV10", "starting_structure": "a calculated one from the Materials Project", "slab": {"atoms": 54, "thickness_A": 25.8, "surface_cell": {"a": 7.07, "b": 8.87, "gamma": 89.9}}}, "ground_state": {"method": "r²SCAN+rVV10", "program": "dft", "energy_above_hull_meV_per_atom": 0, "magnetic_order": "none"}, "notes_on_the_results": {"notes": ["Another cut of this face gives 0.78 J/m².", "The remaining notes are on the crystal's structure and ground state.", "Learned potentials relaxed some other structures of this formula and put them higher, and DFT didn't calculate them, so one may still be lower."]}, "run_times": {"this_property": ["The learned potential PET-OMat, first guess at the structure, which DFT may not use (18 atoms): 10 s on 4 vCPUs (AMD EPYC).", "The learned potential PET-OMat, screening and relaxations of candidate slabs, 3 runs (at most 128 atoms): from 68 s (1 face) to 8.8 min (13 faces) on 16 vCPUs (AMD EPYC), summing to 12 min.", "r²SCAN+rVV10 relaxation in a fixed cell, 8 runs (cell with vacuum): from 22 s (36 atoms, 6 k-points, 5 steps) to 2.2 min (108 atoms, 4 k-points, 5 steps) on 16 vCPUs (AMD EPYC), summing to 8.8 min.", "r²SCAN+rVV10 single point, 20 runs: from 10 s (18 atoms, 36 k-points) to 11 min (108 atoms, 28 k-points, cell with vacuum) on 16 vCPUs (AMD EPYC), summing to 30 min.", "r²SCAN+rVV10 single point, 2 runs (18 atoms): 16 s (3×3×3 k-mesh) and 23 s (32 k-points) on 4 vCPUs (AMD EPYC).", "r²SCAN+rVV10 single point with band energies, 5 runs: from 5 s (18 atoms, 36 k-points, bands at 1 k-point) to 6.2 min (108 atoms, 6 k-points, bands at 17 k-points, cell with vacuum) on 16 vCPUs (AMD EPYC), summing to 13 min.", "r²SCAN+rVV10 single point with band energies (18 atoms, 16 k-points, bands at 1 k-point): 17 s on 4 vCPUs (AMD EPYC).", "HSE06 single point with band energies (18 atoms, 36 k-points, bands at 3 k-points): 26 s on 32 vCPUs (AMD EPYC).", "HSE06 single point, 2 runs (72 atoms, 2 k-points, cell with vacuum): 18 to 47 min each on 32 vCPUs (AMD EPYC).", "HSE06 single point, 2 runs (36 atoms, 4 k-points, cell with vacuum): 8.0 to 17 min each on 16 vCPUs (AMD EPYC).", "Together these used 59 vCPU-hours.", "These runs were for 5 cuts of its faces together."]}}